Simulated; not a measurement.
{"formula": "Na2Cr2SnSe6", "space_group": "C2/m", "property": "magnetocrystalline anisotropy and orbital moments", "method": {"name": "r²SCAN with spin–orbit coupling, in the projected form, by second variation", "program": "dft", "known_error": "On insulators with first-row d³ or high-spin d⁵ ions in our tests, it missed the measured anisotropy by up to 0.35 meV per magnetic atom. On eight of those in the DFT code, second variation missed by up to 0.13 meV, which was half of that crystal's measured value, and gave the wrong sign for one with a tiny anisotropy. r²SCAN has no unique form for spins that can tilt. On 60 random magnets with small cells, in the DFT code but with older PAW data and coarser k-meshes, the spin–orbit part in its multicollinear form, which we trust less, differed from the projected form's by a median of 21%, and had the other sign for 6. In the projected form, second variation came within 10% of self-consistent runs for 56 of the 58 of those that had both."}, "notes": ["The anisotropy is for 0 K, and includes the dipolar energy. We haven't tested the orbital moments against measurements.", "An element's sites are numbered as they come in the structure.", "The remaining notes are on the crystal's structure and ground state.", "With spin–orbit coupling a gap in r²SCAN is usually too narrow, so it needn't be nearer the real one than the gap without.", "r²SCAN can choose the wrong magnetic order, or give one to a crystal that really has none."], "caution": "Some of these results are doubtful; see the notes after them.", "values": {"anisotropy_constant_MJ_per_m3": 0.099, "anisotropy_energy_meV_per_magnetic_atom": 0.08, "easy_axis": "[1 0 −0.47]", "hard_axis": "[0.80 0 1]", "direction_is_clear_of_the_known_error": false, "orbital_moments_μB": {"spins along [1 0 −0.47]": {"Cr": -0.003, "Se2": 0.004}, "spins along b": {"Cr": -0.003, "Se2": 0.004}}}, "structure": {"cell": {"a": 6.502, "b": 11.361, "c": 7.313, "beta": 106.62}, "sites": [["Na", "4g", 0, 0.1621, 0], ["Cr", "4h", 0, 0.3321, 0.5], ["Sn", "2c", 0, 0, 0.5], ["Se", "4i", 0.2802, 0, 0.2935], ["Se", "8j", 0.2403, 0.1754, 0.7047]], "relaxed_in": "r²SCAN", "starting_structure": "a calculated one from the Alexandria database"}, "ground_state": {"method": "r²SCAN", "program": "dft", "energy_above_hull_meV_per_atom": 0, "magnetic_order": "antiferromagnetic"}, "notes_on_the_results": {"notes": ["In the calculated order, spins are parallel out to 3.75 Å, and opposed in all of the Cr–Cr pairs at 3.82 Å. The real crystal's pattern can be another.", "Spin–orbit coupling is added to the collinear state by second variation. In r²SCAN the spin moments within atomic spheres are Cr ±2.90, Se2 ±0.08 μB. Without spin–orbit coupling, and on a rough k-mesh, the gap is about 1.3 eV.", "The easiest direction comes out as [1 0 −0.47]. Spins along b cost 0.080 meV per magnetic atom more, and along [0.80 0 1], the hardest, 0.104. The barrier between the first two is K = 0.099 MJ/m³. In our tests on insulators semilocal functionals have missed by as much as this K, so which direction is easiest is in some doubt.", "In meV per magnetic atom, the energy along b less that along [1 0 −0.47] is made of +0.045 from spin–orbit coupling in second variation and +0.035 from the dipolar fields between the atoms (without a sample's shape). Half the change in each element's spin–orbit energy is Na +0.000, Cr −0.019, Sn +0.006, Se +0.059. That splits what two elements cause together equally between them, and would add up to the first part if second order were exact.", "Orbital moments are means over a site's atoms, projected on orthogonalised (Löwdin) atomic orbitals, in second variation, and positive where parallel to the atom's spin.", "The dipolar part is summed over the spin density of the run without spin–orbit coupling. It leaves out each atom's field on itself, taking an atom to be all the points that lie nearest to it.", "In its projected form, r²SCAN sees the spin density only along the direction that is being tested, so a tilt of the spins away from that direction has no exchange field.", "The finest k-mesh has 144 points, with a smearing of 0.05 eV. The directions are compared by their free energies at that smearing. The PAW data and the cutoff, of 528 eV, are the defaults of the DFT code.", "The remaining notes are on the crystal's structure and ground state.", "The ground state's band edges weren't searched for again with spin–orbit coupling, so its gap with that may be too wide.", "Without a U, the gap in r²SCAN of a compound with moments on an open d shell can be several times too narrow."]}, "run_times": {"this_property": ["r²SCAN single point (22 atoms, 18 k-points, spin-polarised): 18 s on 8 vCPUs (Intel Xeon).", "NumPy and SciPy, dipolar sum over the spin density: 12 s on 8 vCPUs (Intel Xeon).", "r²SCAN single point with force-theorem magnetic anisotropy, continued from the converged state, 2 runs (22 atoms, 18 k-points, spin-polarised): 87 s and 4.0 min (144-point k-mesh for the non-self-consistent bands) on 8 vCPUs (Intel Xeon).", "Together these used 48 vCPU-minutes."]}}